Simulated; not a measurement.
{"formula": "HgNiOsO6", "space_group": "P312", "property": "effective masses", "method": {"name": "r²SCAN+U without spin–orbit coupling or phonons, as the bare bands' conductivity masses, averaged over each edge's carriers at 300 K", "program": "The DFT code and BoltzTraP2 26.3.1", "known_error": "We have no test on magnets, whose masses depend strongly on the functional and the U."}, "notes": ["A carrier's mass is the harmonic mean over directions.", "The distance to the next band is the least at one k-point, among the states within 0.1 eV of the edge.", "The masses are averaged over magnetic domains.", "The moments are held in their order, which a real crystal may have lost at 300 K. Another order, even of nearly the same energy, can halve or double a heavy mass.", "These masses can depend strongly on the U, and with the same U two codes differed by a quarter in one of our tests. Real carriers in such a crystal may hop as small polarons, which are left out.", "The remaining notes are on the crystal's structure and ground state.", "In our tests on oxides of divalent Mn or Ni, the gap in r²SCAN with a U was mostly too narrow, by up to 1.8 eV.", "With spin–orbit coupling a gap in r²SCAN+U is usually too narrow, so it needn't be nearer the real one than the gap without.", "r²SCAN+U can choose the wrong magnetic order, or give one to a crystal that really has none."], "caution": "Some of these results are doubtful; see the notes after them.", "structure": {"cell": {"a": 5.164, "c": 4.715}, "sites": [["Hg", "1a", 0, 0, 0], ["Ni", "1d", "1/3", "2/3", 0.5], ["Os", "1f", "2/3", "1/3", 0.5], ["O", "6l", 0.3854, 0.0217, 0.721]], "relaxed_in": "r²SCAN+U (U = 2.4 eV on Ni)", "starting_structure": "a calculated one from the Alexandria database"}, "values": {"electron_mass_mₑ": 0.92, "electron_masses_by_direction_mₑ": {"in the ab plane": 1.6, "along c": 0.5}, "electron_density_of_states_mass_mₑ": 1.8, "effective_density_of_conduction_states_at_300_K_per_cm3": 6e+19, "distance_to_the_next_conduction_band_of_its_spin_eV": 0.17, "hole_mass_mₑ": 1.5, "hole_density_of_states_mass_mₑ": 2.1, "effective_density_of_valence_states_at_300_K_per_cm3": 7.9e+19, "distance_to_the_next_valence_band_of_its_spin_eV": 0.35}, "ground_state": {"method": "r²SCAN+U", "program": "dft", "energy_above_hull_meV_per_atom": 113, "magnetic_order": "antiferromagnetic"}, "notes_on_the_results": {"notes": ["Spin–orbit coupling, which is left out, takes much of r²SCAN+U's gap, so the real masses may be far from these, and even several times lighter.", "The gap of these bands, 0.19 eV, is well under HSE06's, 0.82, but HSE06 can overstate the gaps of such compounds, so either may be the nearer.", "The real crystal may be a metal, without these band edges.", "The magnetic cell is twice as large as the crystal's primitive cell. That folds the bands, so the next band can be the same one, brought from another wavevector."]}, "run_times": {"this_property": ["r²SCAN+U single point with band energies, 6 runs (18 atoms, 600 k-points, spin-polarised): from 72 s (bands at 2 k-points) to 3.1 min (bands at 320 k-points) on 16 vCPUs, summing to 12 min.", "BoltzTraP2, band interpolation and Boltzmann transport (18 atoms, 8 bands, 561 irreducible k-points): 11 s on 4 vCPUs (AMD EPYC).", "Together these used 3.2 vCPU-hours."]}}